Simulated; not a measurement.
{"formula": "AgFeCr4Se8", "space_group": "F-43m", "property": "Bader charges", "method": {"name": "r²SCAN, with Bader's analysis of the density", "program": "our DFT code", "known_error": "In our tests on over 100 crystals, our DFT code's and VASP's mean charges of an element differed by 0.01 e in the median, and by about 0.3 e at most, in perchlorates, where our DFT code's match a calculation with all the electrons."}, "notes": ["Sites are numbered by element in the order of the structure's list, and are given only where an element's atoms differ by 0.05 e or more.", "A Bader charge is not an oxidation state: in a salt it's usually smaller, and in an alloy it also counts how the atoms share the space.", "Our own script averages the atoms' charges, and gives any maximum of the density on a bond between two like atoms of a non-metal or metalloid to those atoms.", "The remaining notes are on the crystal's structure and ground state.", "r²SCAN's large moments can open a gap in a chalcogenide or pnictide of Fe, Co or Ni that is really a metal, as FeSe is, though a real gap may also be over twice as wide.", "r²SCAN can choose the wrong magnetic order, or give one to a crystal that really has none."], "structure": {"cell": {"a": 10.6}, "sites": [["Ag", "4a", 0, 0, 0], ["Fe", "4c", 0.25, 0.25, 0.25], ["Cr", "16e", 0.6268, 0.6268, 0.6268], ["Se", "16e", 0.3826, 0.3826, 0.3826], ["Se", "16e", 0.8614, 0.8614, 0.8614]], "relaxed_in": "r²SCAN", "starting_structure": "a calculated one, made by putting other elements into a structure from the Materials Project or the Crystallography Open Database and relaxing it with the learned potential PET-OMat"}, "values": {"mean_charges_e": {"Ag": 0.35, "Fe": 1.1, "Cr": 1.26, "Se": -0.81}, "charges_of_unlike_sites_e": {"Se1": -0.89, "Se2": -0.72}, "mean_basin_volumes_Å3": {"Ag": 22.0, "Fe": 14.3, "Cr": 10.8, "Se": 27.3}}, "ground_state": {"method": "r²SCAN", "program": "our DFT code", "energy_above_hull_meV_per_atom": 0, "magnetic_order": "ferrimagnetic"}, "run_times": {"this_property": ["Our DFT code, r²SCAN single point with Bader charges (14 atoms, 5×5×5 k-mesh, spin-polarised): 59 s on 4 vCPUs (AMD EPYC)."]}}